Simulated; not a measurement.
{"formula": "Ag2GeTe3", "space_group": "Imm2", "property": "optical response and colour of a metal", "method": {"name": "r²SCAN+rVV10", "program": "dft", "known_error": "In our tests on 21 metals, its reflectance near 633 nm missed the measured one by 4 percentage points in the median, but by 19 to 28 in copper, TiN and AuAl₂, and in an earlier test by 38 in VN."}, "notes": ["The spectrum is that of independent particles, without local fields or spin–orbit coupling. The free electrons' damping isn't calculated, but taken as 0.1 eV. The transitions between bands are smeared by 0.1 eV, and their lifetimes, which would smooth peaks and dips, are left out.", "A reflectance is a flat surface's at normal incidence, and the colour is that of its mirror reflection in daylight. They and ε are means over polarisations. The film is free-standing and has that mean ε, and the sunlight is AM1.5G. The sphere is far smaller than the wavelength, and a value for a range is a mean over photon energy. The dip is the lowest clear local minimum from 390 to 750 nm, and its place is only rough.", "r²SCAN+rVV10 puts the filled d bands of Ag too high, so any transitions from them begin too low, in a true metal by some tenths of an eV.", "The remaining notes are on the crystal's structure and ground state.", "r²SCAN+rVV10 puts Cu's and Ag's filled d levels too high, so such a compound's gap is typically 0.6 to 1.1 eV too narrow, and can close."], "caution": "Some of these results are doubtful; see the notes after them.", "values": {"unscreened_plasma_energy_of_free_electrons_eV": null, "polarisation_of_plasmon_and_onset": "none, as they are those of the mean ε", "lowest_plasmon_eV": null, "interband_onset_eV": null, "reflectance_percent": {"450 nm": 31, "550 nm": 28, "633 nm": 27, "650 nm": 27}, "permittivity_at_633_nm": {"ε1": 6.8, "ε2": 5.1}, "dip_in_reflectance": {"wavelength_nm": 620, "reflectance_percent": 27}, "interband_ε2": {"0.5 eV": 12, "0.75 eV": 9.3, "1 eV": 7.6, "1.25 eV": 6.2, "1.5 eV": 6.6, "2 eV": 4.9, "3 eV": 7.6, "5 eV": 9.3}, "colour_CIELAB": {"L*": 60, "a*": 0, "b*": -4, "C*": 4}, "sunlight_absorbed_by_an_opaque_piece_percent": 68, "daylight_through_a_10_nm_film_percent": 55, "width_of_hyperbolic_range_eV": 0.0, "absorption_of_a_small_sphere_in_water_um2_per_um3": {"400 to 700 nm": 9.6, "700 to 1350 nm": 6.6}, "mean_interband_ε2_from_800_to_2500_nm": 8.0}, "structure": {"cell": {"a": 4.441, "b": 13.141, "c": 6.329}, "sites": [["Ag", "4d", 0, 0.3372, 0], ["Ge", "2a", 0, 0, 0.0272], ["Te", "2b", 0, 0.5, 0.2775], ["Te", "4d", 0, 0.1644, 0.2483]], "relaxed_in": "r²SCAN+rVV10", "starting_structure": "a calculated one, made by putting other elements into a structure from the Materials Project or the Crystallography Open Database and relaxing it with the learned potential PET-OMat"}, "ground_state": {"method": "r²SCAN+rVV10", "program": "dft", "energy_above_hull_meV_per_atom": 21, "magnetic_order": "none"}, "notes_on_the_results": {"notes": ["In this method it is a semimetal, whose few free carriers depend on how the Fermi level is smeared. Their plasma energy comes out about 1.3 eV (1.6 along a, 0.9 along b and 1.2 along c), which is too rough to count as a value, and the plasmon gets none either.", "Up to 8 eV, the mean ε₂ of the transitions between bands has a local peak of 10 at 4.2 eV. It is already over 1 at 0.3 eV, the lowest energy that is looked at, so no onset is given.", "At 633 nm, depending on the polarisation, it reflects 26% along a, 29% along b and 26% along c, a contrast of 4 points by the unrounded values.", "The absorption of a small sphere of it in water has no strong, clear peak between 0.5 and 5 eV, but rises to 43 μm² per μm³ by 5 eV. The sphere's plasmon needs ε₁ near −3.5 and a small ε₂.", "From 0.3 eV, the lowest energy that is looked at, to 0.85 eV, ε₁ is negative for one polarisation and positive for another, and that is the widest of several such stretches. But to count as hyperbolic it has to be larger in size than ε₂ in both, and no such range is 0.05 eV wide. Within that stretch it comes nearest at 0.44 eV, where ε is −25 + 28i along a, 9.9 + 7.5i along b and 6.0 + 14i along c.", "The remaining notes are on the crystal's structure and ground state.", "Another structure of this formula, one from our own calculations in space group Cc, lies 8 meV per atom below the crystal."]}, "run_times": {"this_property": ["r²SCAN+rVV10 single point with independent-particle optics (6 atoms, 320 k-points, 51 empty bands): 27 min on 4 vCPUs (AMD EPYC)."]}}